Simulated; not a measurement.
{"formula": "SrZnBi2", "space_group": "I4/mmm", "property": "electric field gradients and quadrupole couplings", "method": {"name": "r²SCAN+rVV10", "program": "dft", "known_error": "In our tests on 74 crystals, 83 quadrupole couplings of various elements lay typically 10% from the measured ones, and within 25% four times in five, though small ones can be far off."}, "notes": ["The gradients are for atoms at rest. Vzz is the tensor's principal value of largest size. A coupling is the size of eQVzz/h, for the isotope's tabulated quadrupole moment Q (Stone, IAEA, INDC(NDS)-0833, 2021, and for Bi arXiv:2503.19488). A site's number counts its element's sites in the structure's order. The gradients are calculated with harder PAW data than usual, which can change the gradients at elements other than Bi by about a tenth.", "Spin–orbit coupling is left out, which can move the gradients at and beside Bi. In our tests it moved some heavy elements' by next to nothing, and Bi's in Bi₂Se₃ by over half."], "caution": "Some of these results are doubtful; see the notes after them.", "values": {"sites": {"Sr": {"Vzz_1e21_V_per_m2": 0.86, "asymmetry": 0.0, "isotope": "87Sr", "quadrupole_coupling_size_MHz": 6.36, "highest_NQR_line_MHz": 1.06}, "Zn": {"Vzz_1e21_V_per_m2": -1.46, "asymmetry": 0.0, "isotope": "67Zn", "quadrupole_coupling_size_MHz": 4.3, "highest_NQR_line_MHz": 1.29}, "Bi1": {"Vzz_1e21_V_per_m2": -101, "asymmetry": 0.27, "Vzz_axis": "along c", "isotope": "209Bi", "quadrupole_coupling_size_MHz": 1030, "highest_NQR_line_MHz": 171}, "Bi2": {"Vzz_1e21_V_per_m2": 6.32, "asymmetry": 0.0, "Vzz_axis": "along c", "isotope": "209Bi", "quadrupole_coupling_size_MHz": 64.5, "highest_NQR_line_MHz": 10.8}}}, "structure": {"cell": {"a": 4.539, "c": 22.73}, "sites": [["Sr", "4e", 0, 0, 0.1188], ["Zn", "4d", 0, 0.5, 0.25], ["Bi", "4c", 0, 0.5, 0], ["Bi", "4e", 0, 0, 0.3258]], "relaxed_in": "r²SCAN+rVV10", "starting_structure": "a calculated one from the Materials Project"}, "ground_state": {"method": "r²SCAN+rVV10", "program": "dft", "energy_above_hull_meV_per_atom": 18, "magnetic_order": "none"}, "notes_on_the_results": {"notes": ["By Löwdin's projections, Bi1's p orbital along the axis of Vzz holds 1.45 electrons, and the two across it 0.96 each on average; Bi2's p orbital along the axis of Vzz holds 1.40 electrons, and the two across it 1.39 each on average. These counts move charge from anions to cations, so they compare only between sites with like neighbours, and to about 0.03 electron. In our tests such counts followed large changes of a gradient, but not always those of about 10%.", "At Sr and Zn, a coarser mesh of k-points may change the gradient by up to a quarter, or by 0.04 × 10²¹ V/m² where it is small.", "The remaining notes are on the crystal's structure and ground state.", "Spin–orbit coupling takes the ground state's density of states at the Fermi level from 0.16 to 0.19 per eV per atom."]}, "run_times": {"this_property": ["r²SCAN+rVV10 single point with electric field gradients, 2 runs (8 atoms, 800 eV cutoff): 24 s (800 k-points) and 35 s (1,944 k-points) on 16 vCPUs (AMD EPYC).", "r²SCAN+rVV10 single point (8 atoms, 512 k-points): 33 s on 4 vCPUs (AMD EPYC).", "Together these used 18 vCPU-minutes."]}}